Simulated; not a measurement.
{"formula": "CeRuSn", "space_group": "C2/m", "property": "plasma frequency and Fermi velocity", "method": {"name": "r²SCAN", "program": "The DFT code and BoltzTraP2 26.3.1", "known_error": "In our tests on 28 metals, its plasma frequencies missed the measured ones by 13% in the median and were mostly too high, most of all in the magnets Fe and FeSn, at 1.7 and 2.6 times the measured."}, "notes": ["BoltzTraP2 interpolated the bands from 1146 irreducible k-points. The sums over the Fermi surface are at 300 K, without spin–orbit coupling. The plasma frequency is Drude's, unscreened. All electrons are taken to have one mean free path λ, which isn't calculated. Correlations that make electrons heavier are left out.", "Where Ce's 4f states lie at the Fermi level, their correlation can make the real velocity and plasma frequency far lower.", "The remaining notes are on the crystal's structure and ground state.", "r²SCAN leaves the 4f electron of trivalent Ce at the Fermi level, which can make an insulator a metal. A partly filled 4f shell has several states in r²SCAN, and a calculation can end in one that is up to 0.1 eV per atom above the lowest."], "values": {"plasma_frequency_eV": 1.55, "rms_fermi_velocity_1e5_m_per_s": 1.89, "resistivity_times_mean_free_path_1e-16_ohm_m2": 41.0, "lowest_plasma_frequency_eV": 1.19, "highest_plasma_frequency_eV": 1.81, "resistivity_times_mean_free_path_along_best_axis_1e-16_ohm_m2": 32.1, "resistivity_times_mean_free_path_along_worst_axis_1e-16_ohm_m2": 65.6}, "structure": {"cell": {"a": 11.83, "b": 4.826, "c": 5.003, "beta": 106.02}, "sites": [["Ce", "4i", 0.1347, 0, 0.3368], ["Ru", "4i", 0.1872, 0, 0.8074], ["Sn", "4i", 0.4141, 0, 0.1744]], "relaxed_in": "r²SCAN", "starting_structure": "a calculated one from the Materials Project"}, "ground_state": {"method": "r²SCAN", "program": "dft", "energy_above_hull_meV_per_atom": 0, "magnetic_order": "none"}, "notes_on_the_results": {"notes": ["The plasma frequency is 1.81 eV normal to the bc plane, 1.59 along b and 1.19 along c, with a root mean square of 1.55. On their own k-mesh, these sums have 0.59 states per eV and atom at the Fermi level.", "The resistivity times λ is 32.1 × 10⁻¹⁶ Ω m² at 3° from the normal to the bc plane, 37.3 along b and 65.6 at 3° from c, with a harmonic mean of 41.0."]}, "run_times": {"this_property": ["r²SCAN single point with band energies (6 atoms, 360 k-points, bands at 152 k-points): 41 s on 4 vCPUs (AMD EPYC).", "r²SCAN single point with band energies, 4 runs (6 atoms, 360 k-points): from 19 s (bands at 320 k-points) to 36 s (bands at 1,146 k-points) on 16 vCPUs (AMD EPYC), summing to 95 s.", "BoltzTraP2, band interpolation and Boltzmann transport, 3 runs (6 atoms, 8 bands): from 5 s (152 irreducible k-points) to 8 s (1,146 irreducible k-points) on 4 vCPUs (AMD EPYC), summing to 18 s.", "Together these used 29 vCPU-minutes."]}}